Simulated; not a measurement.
{"formula": "C10H18P2Pb", "space_group": "C2/c", "property": "electric field gradients and quadrupole couplings", "method": {"name": "r²SCAN+rVV10", "program": "dft", "known_error": "In our tests on 74 crystals, 83 quadrupole couplings of various elements lay typically 10% from the measured ones, and within 25% four times in five, though small ones can be far off."}, "notes": ["The gradients are for atoms at rest. Vzz is the tensor's principal value of largest size. A coupling is the size of eQVzz/h, for the isotope's tabulated quadrupole moment Q (Stone, IAEA, INDC(NDS)-0833, 2021). A site's number counts its element's sites in the structure's order.", "Spin–orbit coupling is left out, which can move the gradients at and beside Pb. In our tests it moved some heavy elements' by next to nothing, and Bi's in Bi₂Se₃ by over half.", "We haven't compared a gradient at Pb with measurement, so the known error doesn't cover it.", "Our tests had no ²H. Where water or a CH₃, NH₃ or NH₄ group turns, a measured coupling is an average, and can be far smaller.", "The remaining notes are on the crystal's structure and ground state.", "In a crystal of molecules, the gap in r²SCAN+rVV10 was typically 35 to 45% narrower than by G₀W₀ in our tests.", "With spin–orbit coupling a gap in r²SCAN+rVV10 is usually too narrow, so it needn't be nearer the real one than the gap without."], "values": {"sites": {"Pb": {"Vzz_1e21_V_per_m2": 13.5, "asymmetry": 0.18}, "C1": {"Vzz_1e21_V_per_m2": 1.38, "asymmetry": 0.38}, "C2": {"Vzz_1e21_V_per_m2": 0.41, "asymmetry": 0.41}, "C3": {"Vzz_1e21_V_per_m2": 0.48, "asymmetry": 0.38}, "C4": {"Vzz_1e21_V_per_m2": 0.57, "asymmetry": 0.49}, "C5": {"Vzz_1e21_V_per_m2": 0.46, "asymmetry": 0.2}, "P": {"Vzz_1e21_V_per_m2": -8.42, "asymmetry": 0.39}, "H1": {"Vzz_1e21_V_per_m2": 2.76, "asymmetry": 0.03, "Vzz_axis": "towards a neighbouring C", "isotope": "2H", "quadrupole_coupling_size_MHz": 0.191, "highest_NQR_line_MHz": 0.144}, "H2": {"Vzz_1e21_V_per_m2": 2.74, "asymmetry": 0.02, "Vzz_axis": "towards a neighbouring C", "isotope": "2H", "quadrupole_coupling_size_MHz": 0.189, "highest_NQR_line_MHz": 0.143}, "H3": {"Vzz_1e21_V_per_m2": 2.81, "asymmetry": 0.03, "Vzz_axis": "towards a neighbouring C", "isotope": "2H", "quadrupole_coupling_size_MHz": 0.194, "highest_NQR_line_MHz": 0.147}, "H4": {"Vzz_1e21_V_per_m2": 2.8, "asymmetry": 0.02, "Vzz_axis": "towards a neighbouring C", "isotope": "2H", "quadrupole_coupling_size_MHz": 0.193, "highest_NQR_line_MHz": 0.146}, "H5": {"Vzz_1e21_V_per_m2": 2.82, "asymmetry": 0.03, "Vzz_axis": "towards a neighbouring C", "isotope": "2H", "quadrupole_coupling_size_MHz": 0.195, "highest_NQR_line_MHz": 0.147}, "H6": {"Vzz_1e21_V_per_m2": 2.77, "asymmetry": 0.03, "Vzz_axis": "towards a neighbouring C", "isotope": "2H", "quadrupole_coupling_size_MHz": 0.192, "highest_NQR_line_MHz": 0.145}, "H7": {"Vzz_1e21_V_per_m2": 2.81, "asymmetry": 0.03, "Vzz_axis": "towards a neighbouring C", "isotope": "2H", "quadrupole_coupling_size_MHz": 0.194, "highest_NQR_line_MHz": 0.147}, "H8": {"Vzz_1e21_V_per_m2": 2.76, "asymmetry": 0.03, "Vzz_axis": "towards a neighbouring C", "isotope": "2H", "quadrupole_coupling_size_MHz": 0.191, "highest_NQR_line_MHz": 0.145}, "H9": {"Vzz_1e21_V_per_m2": 2.81, "asymmetry": 0.03, "Vzz_axis": "towards a neighbouring C", "isotope": "2H", "quadrupole_coupling_size_MHz": 0.194, "highest_NQR_line_MHz": 0.147}}}, "structure": {"cell": {"a": 19.523, "b": 5.924, "c": 10.453, "beta": 95.58}, "sites": [["Pb", "4e", 0, 0.1006, 0.25], ["C", "8f", 0.0581, 0.2816, 0.7948], ["C", "8f", 0.1321, 0.3001, 0.8502], ["C", "8f", 0.1418, 0.1881, 0.9827], ["C", "8f", 0.1518, 0.4493, 0.3661], ["C", "8f", 0.1798, 0.1902, 0.7602], ["P", "8f", 0.0209, 0.2983, 0.6306], ["H", "8f", 0.1084, 0.2673, 0.048], ["H", "8f", 0.1182, 0.3654, 0.4291], ["H", "8f", 0.1292, 0.0086, 0.977], ["H", "8f", 0.1469, 0.3644, 0.2728], ["H", "8f", 0.1693, 0.0098, 0.7494], ["H", "8f", 0.1733, 0.2676, 0.6647], ["H", "8f", 0.195, 0.206, 0.0247], ["H", "8f", 0.2051, 0.4311, 0.4081], ["H", "8f", 0.2336, 0.2111, 0.7979]], "relaxed_in": "r²SCAN+rVV10", "starting_structure": "a measured one from the Crystallography Open Database"}, "ground_state": {"method": "r²SCAN+rVV10", "program": "dft", "energy_above_hull_meV_per_atom": 129, "magnetic_order": "none"}, "notes_on_the_results": {"notes": ["The remaining notes are on the crystal's structure and ground state.", "Its volume ends 5% smaller than in the measured structure from which it began. The calculation leaves out thermal and zero-point expansion."]}, "run_times": {"this_property": ["r²SCAN+rVV10 single point with electric field gradients (62 atoms, 80 k-points): 17 s on 16 vCPUs (AMD EPYC)."]}}